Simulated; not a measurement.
{"formula": "Y3Al5O12", "space_group": "Ia-3d", "property": "a dopant's or impurity's charge states, levels and formation energy", "of": {"defect": "Sc on Y's site"}, "series": ["Guests on Y's site in Y3Al5O12 (Ia-3d)", "Sc on Y's site in different crystals"], "results": {"r²SCAN": {"method": {"name": "r²SCAN supercell at one k-point, searched from several starting structures in PBEsol, corrected for its size, and set against HSE06's band edges, with the energies of the states that are stable or nearly so from a larger supercell of 160 atoms", "program": "VASP 6.6.1 for the supercells and the alignment of the band edges, and our DFT code for the host's permittivities, gap in HSE06 and competing phases, with our own scripts for the search, the relaxations and the size correction", "known_error": "As it's run here, against 16 measured levels of s and p elements on a site (12 in Si or Ge), this method was 0.09 eV off on average, or 7% of the gap (34% at worst), where guessing mid-gap is 31% off. That passed our mark. It gave no value for 2 more. The tests of the method as it's run here weren't blind: the calculation, and our rules for which values count, were refined after results on those cases had been seen, though nothing was fitted to them. Localised holes have come out as much as 0.8 eV too deep, which for Zn in Ga₂O₃ was 108% of the measured depth. Formation energies were checked only for 8 interstitial 3d metals in Si, and were 0.43 eV (16%) from measured ones on average, and mostly too low.", "formation_energies": "They are VASP's, all lowered by 0.04 eV, which is our DFT code's difference from it on single points at a charge of 0, each with its own elements. That is because VASP's PAW files here are lighter."}, "values": {"host_band_gap_in_HSE06_eV": 6.25, "stable_charges": [1, 0, -1], "transition_levels": [{"charges": "+1/0", "rests_on": "the carrier's orbital in the distorted cell without it, which avoids self-interaction", "above_valence_band_eV": 0.93, "below_conduction_band_eV": 5.33, "kind": "hole localised at the defect"}, {"charges": "0/-1", "above_valence_band_eV": 5.95, "below_conduction_band_eV": 0.31}], "formation_energy_with_fermi_level_at_valence_band_top_eV": {"+2": -0.56, "+1": -0.63, "0": 0.3, "-1": 6.25}, "formation_energy_with_fermi_level_in_mid_gap_eV": 0.3, "growth_for_these_energies": {"favours_the_defect": "most", "chemical_potentials_from_elements_at_0_K_eV": {"Sc": -8.01, "Y": -8.43}, "in_equilibrium_with": ["solid Al₂O₃ from the Materials Project", "solid Sc₃AlO₆ from Alexandria"]}, "unpaired_electrons": {"+1": 1, "0": 0, "-1": 1}, "capture_of_a_carrier": {"charge_before": 1, "captures": "electron", "zero_phonon_line_eV": 5.33, "relaxation_energy_eV": 1.51, "mean_phonon_energy_meV": 63, "huang_rhys_factor": 24.0, "classical_barrier_to_nonradiative_capture_eV": 2.42, "emission_peak_if_radiative_eV": 3.82, "emission_width_at_300_K_eV": 0.79}}, "bader_charges": {"method": "Bader's partition of r²SCAN's density in our DFT code, on VASP's structures and spins, in units of e. They are usually much smaller than formal charges.", "by_the_cell's_charge": {"0": {"guest": 2.15, "atom_that_it_replaces": 2.25, "nearest_neighbours": [{"element": "O", "count": 8, "mean_charge": -1.63, "in_the_perfect_crystal": -1.64}]}, "−1": {"guest": 1.81, "atom_that_it_replaces": 2.25, "nearest_neighbours": [{"element": "O", "count": 8, "mean_charge": -1.66, "in_the_perfect_crystal": -1.64}]}}}, "second_code": {"method": "Our DFT code repeated the stable states in r²SCAN as single points on VASP's structures and spins, with its own PAW files and its own energies of the elements. It then searched each for a lower electronic state, with the spin free and the atoms held. The structures, the band edges, any change in a larger supercell and any hydrogen-like estimate are taken from the first calculation, so those aren't checked. For a localised carrier only the closed shell at its structure was repeated, since its energy is taken from that.", "levels_above_valence_band": {"(+1/0)": {"VASP_eV": 0.93, "dft_eV": 0.94, "difference_as_percent_of_the_gap": 0.1}, "(0/−1)": {"VASP_eV": 5.95, "dft_eV": 5.93, "difference_as_percent_of_the_gap": -0.2}}, "formation_energy_from_the_elements_in_mid_gap": {"VASP_eV": 0.76, "dft_eV": 0.72, "difference_as_percent": -4.8}, "search_by_charge": {"0": "It found no state more than 0.05 eV lower.", "−1": "It found no state more than 0.05 eV lower."}}, "g0w0": {"method": "Our DFT code ran G₀W₀ from r²SCAN, without spin–orbit coupling, on the host's own cell, with a k-mesh of 2×2×2, and on the defect's closed shells, with the supercell's 80 sites and one k-point. A closed shell's quasiparticle gives the level with the atoms held, and our own code corrects that for the cell's size, taking its charge as a point. VASP's energy of the relaxation that follows is added where an electron leaves, and subtracted where one arrives. A level that takes several electrons at once is the mean of its steps. These levels weren't converged in the cell's size or checked against measurements, and a d or f level can depend strongly on the functional from which G₀W₀ starts.", "host's_gap_eV": 7.38, "levels": {"(0/−1)": {"r²SCAN's_level_as_percent_of_HSE06's_gap": 95, "G₀W₀'s_level_above_its_valence_band_eV": 6.9, "as_percent_of_its_gap": 93, "steps": [{"from_charge": 0, "to_charge": -1, "G₀W₀'s_level_with_the_atoms_held_eV": 7.42, "r²SCAN's_relaxation_energy_eV": 0.51, "change_in_a_larger_supercell_eV": -0.01}]}}}}, "HSE06": {"method": {"name": "HSE06 supercell at one k-point, with the atoms relaxed from where r²SCAN left them after a search in PBEsol, and also from where the other hybrid did, and corrected for its size, with r²SCAN's changes of energy in a larger supercell of 160 atoms", "program": "Our DFT code, after the semilocal runs in VASP 6.6.1, with our own scripts for the search, the relaxations and the size correction", "known_error": "As it's run here, against 18 measured levels of s and p elements on a site (13 in Si or Ge), this method was 0.08 eV off on average, or 9% of the gap (36% at worst), and mostly too high, where guessing mid-gap is 32% off. That passed our mark. The tests of the method as it's run here weren't blind: the calculation, and our rules for which values count, were refined after results on those cases had been seen, though nothing was fitted to them. It usually binds a localised hole less deeply than the study in r²SCAN does."}, "values": {"host_band_gap_eV": 6.28, "stable_charges": [2, 0, -1], "transition_levels": [{"charges": "+2/0", "above_valence_band_eV": 0.54, "below_conduction_band_eV": 5.75}, {"charges": "0/-1", "above_valence_band_eV": 5.98, "below_conduction_band_eV": 0.3}], "further_charges_may_be_stable": true}}, "DD-RSH-CAM": {"method": {"name": "DD-RSH-CAM supercell at one k-point, with the atoms relaxed from where r²SCAN left them after a search in PBEsol, and corrected for its size, with r²SCAN's changes of energy in a larger supercell of 160 atoms", "program": "Our DFT code, after the semilocal runs in VASP 6.6.1, with our own scripts for the search, the relaxations and the size correction", "known_error": "As it's run here, against 16 measured levels of s and p elements on a site (13 in Si or Ge), this method was 0.10 eV off on average, or 10% of the gap (42% at worst), and mostly too high, where guessing mid-gap is 31% off. That passed our mark. It gave no value for 2 more. The tests of the method as it's run here weren't blind: the calculation, and our rules for which values count, were refined after results on those cases had been seen, though nothing was fitted to them. Localised holes have come out over 1 eV too deep, which for Li in MgO is over 150% of the measured depth."}, "values": {"host_band_gap_eV": 8.08, "stable_charges": [2, 0, -1], "further_charges_may_be_stable": true, "transition_levels": [{"charges": "+2/0", "above_valence_band_eV": 1.74}, {"charges": "0/-1", "above_valence_band_eV": 7.28, "below_conduction_band_eV": 0.8}]}}}, "formation_energy_from_the_elements_in_mid_gap": {"about": "The guest comes from its element at 0 K, and any atom that it replaces returns to its own, so no compound limits their chemical potentials. The Fermi level is in the middle of HSE06's gap, and each method has its own lowest charge there. The elements have r²SCAN's structures and magnetic orders in each method, but for weak moments and moves worth under 0.05 eV, and any change that r²SCAN found in a larger supercell is added in each. Unless it's noted otherwise, the r²SCAN and rev-vdW-DF2 values are VASP's, shifted by our DFT code's difference from it on single points in r²SCAN. The HSE06 value comes from the same code and supercells as its levels, with no dispersion forces. The rev-vdW-DF2 value comes from single points in VASP on r²SCAN's structures and spins, at each charge within 0.5 eV of the lowest in r²SCAN. HSE06's and rev-vdW-DF2's formation energies haven't been checked against measurements. HSE06's value rests on elemental Sc and Y, and a hybrid is poorly suited to a metal with partly filled d bands.", "r²SCAN": {"program": "VASP, shifted towards our DFT code", "charge": 0, "energy_eV": 0.72}, "HSE06": {"program": "our DFT code", "charge": 0, "energy_eV": 0.66, "by_charge_with_fermi_level_at_valence_band_top_eV": {"+2": -0.42, "0": 0.66, "−1": 6.64}}, "rev-vdW-DF2": {"program": "VASP, shifted towards our DFT code", "charge": 0, "energy_eV": 0.68}, "agreement": {"on_the_sign": "they agree", "spread_eV": 0.06, "spread_as_percent_of_the_mean_size": 9}}, "explaining_quantities": {"about": "These are for the first supercell, and the charges that came out stable, except those whose energy is only an estimate. Each functional relaxes from the last one's structure, and stops once it's predicted to gain under 8 meV more (16 in r²SCAN, after its first step), so distances may be a few hundredths of an Å off its own minimum, or still the last one's. One k-point can split bonds that should be equal, by as much as 6% for a soft centre in a narrow gap, and so a splitting of that size doesn't show a real distortion. A guest's move off its site may be false too. Orbitals are Kohn–Sham ones at the supercell's one k-point, which misses the band edges, and count from that functional's own valence-band top with no correction for the cell's charge, so they aren't transition levels. The nearest atoms needn't all be bonded.", "host_band_edges_on_r²SCAN's_structure_with_the_mean_potentials_aligned": {"r²SCAN": {"valence_band_top_eV": 0.0, "conduction_band_bottom_eV": 5.12}, "HSE06": {"valence_band_top_eV": -0.83, "conduction_band_bottom_eV": 5.42}}, "host_static_permittivity_in_r²SCAN_principal_values": [11.2, 11.2, 11.2], "r²SCAN": {"moments_and_shares": "within VASP's atomic spheres", "nearest_atoms_of_the_replaced_atom_Å": {"O": [2.31, 2.31, 2.31, 2.31, 2.44, 2.44, 2.44, 2.44]}, "by_charge": {"+1": {"nearest_atoms_Å": {"O": [2.15, 2.15, 2.2, 2.21, 2.25, 2.26, 2.56], "Al": [2.96]}, "guest_off_its_site_Å": 0.32, "largest_move_of_a_host_atom_Å": 0.36, "percent_of_the_trapped_carrier_on_the_guest": 1}, "0": {"no_atom_moved_in_this_functional": true, "nearest_atoms_Å": {"O": [2.22, 2.22, 2.22, 2.22, 2.41, 2.41, 2.42, 2.42]}, "guest_off_its_site_Å": 0.0, "largest_move_of_a_host_atom_Å": 0.1, "the_cell's_moment_μB": 0, "highest_filled_orbital": {"eV": -0.07, "percent_on_the_guest": 0}, "lowest_empty_orbital": {"eV": 4.92, "percent_on_the_guest": 77}}, "-1": {"nearest_atoms_Å": {"O": [2.29, 2.29, 2.29, 2.29, 2.46, 2.46, 2.46, 2.46]}, "guest_off_its_site_Å": 0.01, "largest_move_of_a_host_atom_Å": 0.07, "the_cell's_moment_μB": 1, "moment_on_the_guest_μB": 0.51, "highest_filled_orbital": {"eV": 4.98, "percent_on_the_guest": 64}, "lowest_empty_orbital": {"eV": 5.39, "percent_on_the_guest": 1}}}}, "HSE06": {"moments_and_shares": "Hirshfeld's and Voronoi's, in our DFT code", "nearest_atoms_of_the_replaced_atom_Å": {"O": [2.3, 2.3, 2.31, 2.31, 2.44, 2.44, 2.44, 2.44]}, "by_charge": {"+2": {"nearest_atoms_Å": {"O": [2.19, 2.19, 2.29, 2.29, 2.43, 2.44]}, "guest_off_its_site_Å": 0.28, "largest_move_of_a_host_atom_Å": 0.76, "the_cell's_moment_μB": 0, "highest_filled_orbital": {"eV": -0.14, "percent_on_the_guest": 0}, "lowest_empty_orbital": {"eV": 5.5, "percent_on_the_guest": 0}}, "0": {"no_atom_moved_in_this_functional": true, "nearest_atoms_Å": {"O": [2.21, 2.21, 2.21, 2.21, 2.41, 2.41, 2.42, 2.42]}, "guest_off_its_site_Å": 0.0, "largest_move_of_a_host_atom_Å": 0.1, "the_cell's_moment_μB": 0, "highest_filled_orbital": {"eV": -0.08, "percent_on_the_guest": 0}, "lowest_empty_orbital": {"eV": 6.29, "percent_on_the_guest": 50}}, "-1": {"nearest_atoms_Å": {"O": [2.3, 2.3, 2.31, 2.31, 2.47, 2.47, 2.48, 2.48]}, "guest_off_its_site_Å": 0.01, "largest_move_of_a_host_atom_Å": 0.07, "the_cell's_moment_μB": 1, "moment_on_the_guest_μB": 0.62, "highest_filled_orbital": {"eV": 5.41, "percent_on_the_guest": 61}, "lowest_empty_orbital": {"eV": 6.58, "percent_on_the_guest": 0}}}}, "DD-RSH-CAM": {"moments_and_shares": "Hirshfeld's and Voronoi's, in our DFT code", "nearest_atoms_of_the_replaced_atom_Å": {"O": [2.3, 2.3, 2.3, 2.3, 2.46, 2.46, 2.46, 2.46]}, "by_charge": {"+2": {"nearest_atoms_Å": {"O": [2.16, 2.16, 2.19, 2.2, 2.29, 2.29, 2.43, 2.44]}, "guest_off_its_site_Å": 0.27, "largest_move_of_a_host_atom_Å": 0.78, "the_cell's_moment_μB": 0, "highest_filled_orbital": {"eV": -0.14, "percent_on_the_guest": 0}, "lowest_empty_orbital": {"eV": 7.69, "percent_on_the_guest": 0}}, "0": {"no_atom_moved_in_this_functional": true, "nearest_atoms_Å": {"O": [2.2, 2.2, 2.2, 2.21, 2.42, 2.43, 2.44, 2.44]}, "guest_off_its_site_Å": 0.0, "largest_move_of_a_host_atom_Å": 0.1, "the_cell's_moment_μB": 0, "highest_filled_orbital": {"eV": -0.08, "percent_on_the_guest": 0}, "lowest_empty_orbital": {"eV": 8.27, "percent_on_the_guest": 24}}, "-1": {"nearest_atoms_Å": {"O": [2.3, 2.3, 2.3, 2.3, 2.49, 2.49, 2.5, 2.5]}, "guest_off_its_site_Å": 0.0, "largest_move_of_a_host_atom_Å": 0.06, "the_cell's_moment_μB": 1, "moment_on_the_guest_μB": 0.68, "highest_filled_orbital": {"eV": 5.91, "percent_on_the_guest": 67}, "lowest_empty_orbital": {"eV": 8.4, "percent_on_the_guest": 0}}}}}, "structure": {"host": {"relaxed_in": "r²SCAN", "relaxed_by": "our DFT code", "cell": {"a": 12.01}, "sites": [["Y", "24c", 0.125, 0, 0.25], ["Al", "16a", 0, 0, 0], ["Al", "24d", 0.375, 0, 0.25], ["O", "96h", 0.0307, 0.0504, 0.649]], "starting_structure": "a measured one from the Crystallography Open Database"}, "defect_in_r²SCAN": {"supercell_vectors_Å": [[6.005, 6.005, -6.005], [6.005, 6.005, 6.005], [6.005, -6.005, -6.005]], "the_16_nearest_atoms_from_the_guest_by_charge_Å": {"+1": [["O", 0.28, -0.27, -2.11], ["O", -1.8, 0.69, -0.94], ["O", 1.77, 1.27, -0.35], ["O", 1.73, -1.01, 0.95], ["O", -0.28, -2.22, -0.12], ["O", -1.69, -0.41, 1.45], ["O", -0.29, 2.45, 0.69], ["Al", -2.94, 0.15, 0.3], ["Al", 2.96, 0.13, 0.31], ["O", 0.23, 0.6, 3.03], ["Al", -1.51, 0.13, -2.75], ["Al", 1.49, -2.87, 0.3], ["Al", 1.52, -1.39, -2.72], ["Al", 1.47, 3.07, 0.3], ["Al", -1.5, -2.87, -1.23], ["Y", 1.51, 1.63, -2.73]], "0": [["O", -1.78, -0.58, 1.18], ["O", 1.78, -1.18, 0.58], ["O", -1.78, 0.59, -1.19], ["O", 1.78, 1.19, -0.58], ["O", 0.29, 0.38, 2.36], ["O", -0.29, -2.36, -0.38], ["O", 0.29, -0.38, -2.37], ["O", -0.29, 2.38, 0.38], ["Al", -2.96, 0.0, 0.0], ["Al", 2.96, 0.0, 0.0], ["Al", -1.48, 0.01, 2.98], ["Al", 1.48, -2.99, -0.01], ["Al", -1.48, -0.01, -2.99], ["Al", 1.48, 2.99, 0.01], ["Y", 1.49, -1.49, 2.99], ["Y", -1.49, -2.99, 1.49]], "-1": [["O", 1.85, -1.21, 0.58], ["O", -1.86, -0.58, 1.21], ["O", 1.85, 1.21, -0.59], ["O", -1.85, 0.59, -1.21], ["O", 0.28, 0.41, 2.41], ["O", -0.28, -2.41, -0.41], ["O", -0.28, 2.41, 0.4], ["O", 0.28, -0.4, -2.41], ["Al", 2.98, 0.0, 0.0], ["Al", -2.98, 0.0, 0.0], ["Al", 1.49, -2.98, -0.02], ["Al", -1.49, 0.02, 2.98], ["Al", 1.49, 2.99, 0.01], ["Al", -1.49, -0.01, -2.99], ["Y", 1.48, -1.48, 2.94], ["Y", -1.48, -2.94, 1.48]]}}}, "notes": {"on all the methods": ["Charges from +2 to −2 were calculated, in a supercell of 80 atoms whose images lie 10.4 Å apart. There, at one mean-value k-point, away from Γ, VASP relaxed 42 defect structures with PBEsol, and then, with r²SCAN, the best at each charge that the defect held. A relaxation stops, often at its first step in the second functional, once it is predicted to gain under 4 meV more in the first or 8 meV in the second (16 after its first step), and that gain is counted. One that runs out of steps may have up to 50 meV left. The size correction (after Kumagai and Oba) uses a static permittivity of 11.2. Of the structures in PBEsol, 20 began from random distortions, at charges of +2, 0 and −1, and eleven of these came to no usable end. Where PBEsol left other forms near the best there, the lowest few were relaxed in r²SCAN too. That stage found no clearly lower state that is counted.", "An electron that might trap itself beside it wasn't sought.", "Only the nearest neighbours are listed, so longer bonds may be left out.", "Every value leaves out spin–orbit coupling, which in r²SCAN hardly changes the host's gap.", "The host was relaxed with its symmetry kept. On a coarser k-mesh that both codes took, VASP's gap with the supercell's PAW files differs from our DFT code's in HSE06 by +0.012 eV (+0.2%).", "DD-RSH-CAM's share of exact exchange comes from the electronic permittivity in r²SCAN, and wasn't made self-consistent. Fitted to the screening in the random-phase approximation on r²SCAN's bands, its inverse range is 1.45 Å⁻¹.", "The search can still miss a lower structure. In 91 settled defects of a random sample, twelve further random starting structures at each charge that they held lowered the least energy at some Fermi level by over 0.1 eV in 11, in r²SCAN's first supercell. The median of those falls was 0.4 eV (17% of the gap), and the largest 1.9 eV. Counting unstable charges too, 27 of 424 states fell by over 0.1 eV. This record's values include no such further random structures.", "To scale any error here, 0.1 eV is 1.6% of this crystal's gap in HSE06. The tests and other runs of ours that the methods' notes cite mostly used earlier builds of the programs."], "on r²SCAN": ["Aligned by the mean electrostatic potential, HSE06's valence-band top lies 0.83 eV below r²SCAN's, and its conduction-band bottom 0.31 eV above r²SCAN's, whose gap is 5.12 eV with the supercell's settings. Unless it is said below, a deep level stays put while those edges move, so its depth changes by that edge's shift.", "With r²SCAN, VASP also relaxed the states that are stable or nearly so in a larger supercell, of 160 atoms whose images lie 12.0 Å apart, and corrected them likewise. That changed their energies by −0.03 eV at +2, −0.02 eV at +1 with the hole trapped, −0.01 eV at 0 and −0.02 eV at −1. The results include those changes, while the structures and the relaxation that follows a capture are the first cell's. Any other charge takes the change of the nearest one that was repeated without a trapped carrier. Counting from the valence-band top, the first cell alone gave (+1/0) at 0.91 eV; (0/−1) at 5.96 eV.", "At the level (+1/0) the hole is localised on a single O (one with 2 Al, 1 Sc and 1 Y neighbours). Its energy is taken from the orbital that it empties, in the distorted cell with that orbital filled, since r²SCAN would spread it out, and moves with the valence-band top from r²SCAN to HSE06.", "At a charge of 0, it has 8 O at 2.22 to 2.42 Å, where Y had 8 O at 2.31 to 2.44 Å. At a charge of −1, with one unpaired electron and 68% of the atoms' spin on one Sc, it has 8 O at 2.29 to 2.46 Å, where Y had 8 O at 2.31 to 2.44 Å. At a charge of +1 the defect has the localised hole. 61% of its orbital is on one O, with 23% on another O nearby. The first O's 2 bonds to Al, of 1.77 to 1.92 Å, change by between −0.04 and +0.02 Å, its bond to Y, of 2.31 Å, lengthens by 0.09 Å, and its bond to Sc, of 2.41 Å, lengthens by 0.69 Å. The O moves 0.43 Å relative to those neighbours.", "At a charge of +2 it or the atoms near it can rearrange, but the best such structure that was found misses being stable by 0.07 eV where it comes nearest: it has 8 O at 2.18 to 2.42 Å, where Y had 8 O at 2.31 to 2.44 Å, and lies 0.3 Å off the site, and 2 O atoms have moved 0.7 Å off their sites, and two O have formed a bond of 1.52 Å.", "At a charge of +1 the defect can capture an electron from the conduction-band bottom, which frees 5.33 eV. The atoms then move, by 3.2 amu^½ Å in mass-weighted distance, and give 1.51 eV to phonons, so the emission peaks at 3.82 eV. Of that relaxation, 0.40 eV is the correction for the cell's size, mostly for the ions' polarisation beyond it. The motion and its forces are only those within the cell. By the forces that set off that motion, the phonons' mean energy is 63 meV, and so the Huang–Rhys factor is 24. That makes the band 0.73 eV wide at half its height in the cold, and 0.79 eV at 300 K. The two states' parabolas cross 2.4 eV up, which is the classical barrier to capture without light. Any error in HSE06's gap passes into these energies. Stiff modes rule the phonons' mean energy, so the Huang–Rhys factor is a lower bound. The electron is taken from its band's edge, though by this method it first traps itself in this crystal, by perhaps 0.25 eV, which would lower the zero-phonon line by as much. In our tests of an earlier version of this method in GaN, emission peaks were 0.15 to 0.9 eV too low, or 4 to 26% of its gap.", "Where Sc has a partly filled d or f shell, its levels are less sure, since r²SCAN misplaces such a shell.", "By this method a hole also traps itself in the perfect crystal, by 0.66 eV, so no more than the rest of its depth binds it to the defect.", "With the Fermi level at the valence-band top, the formation energy is 13.51 eV at a charge of −2. By these runs that charge is never stable, and in a larger cell the defect may not keep it.", "O₂ is taken as no richer than at 1000 K and 1 bar, and all else is at 0 K. With the Fermi level less than 0.63 eV above the valence-band top, or less than 0.01 eV below the conduction-band bottom, its energy is below zero, so it would form until it had pushed the Fermi level back.", "The level (0/−1) lies inside r²SCAN's own conduction band, and would leave the gap if it moved with that edge to HSE06's. By this method, the last electron at a charge of −1 is bound hardly more deeply, if at all, than one that traps itself in the perfect crystal, which gains perhaps 0.25 eV with its self-interaction avoided. So it may belong or pass to the host, and that charge may not be stable. HSE06 often makes so wide a gap too narrow, by a few tenths of an eV or, in the widest, by over 2 eV, so levels may lie further from one edge or both than is given, and one just inside the true gap may be missed. The edges' error also passes into the formation energies of charged states, and of those with a shallow or localised carrier.", "The chemical potentials rest on energies at 0 K in r²SCAN, by our DFT code, of the elements, the host and any competing phases, each relaxed within its symmetry and searched for lower magnetic states in small cells. Those phases were picked from lists of known and predicted crystals by earlier calculations and learned potentials' estimates, so one may have been missed. Unmeasured cells that seem to be only the host with a little of the guest weren't counted.", "The formation energy depends only on the difference between the two chemical potentials, and other pairs may give the same.", "The potentials depend on a compound of which our lists have no measured structure. If it isn't really so stable, the defect would usually cost less."], "on HSE06": ["Our DFT code then relaxed the perfect cell and six of the defect's structures in HSE06, on the same lattice. The perfect cell's atoms moved by up to 0.01 Å, which gained 0.02 eV, and the defect's structures were given the same moves beforehand. The valence-band top and the gap of 6.28 eV are HSE06's by our DFT code for the crystal's own cell, whose atoms were relaxed likewise, but on a k-mesh and with its symmetry kept. That widened the gap by 0.03 eV.", "At each structure's end our DFT code searched for a lower electronic state, with the net spin free. The atoms were held in that search, so it can miss a state that is lower only once they have moved. For the states that count it found none more than 0.03 eV lower.", "At a charge of −2 the defect was also relaxed from the structure and spin that it has in DD-RSH-CAM, which gave the state that counts, whose gain on relaxing is from there.", "With r²SCAN, VASP also relaxed the states that are stable or nearly so in a larger supercell, of 160 atoms whose images lie 12.0 Å apart, and corrected them likewise. That changed their energies by −0.03 eV at +2, −0.02 eV at +1, −0.01 eV at 0 and −0.02 eV at −1. HSE06 wasn't run in that cell, and its energies at those charges are given the same changes. Any other charge takes the change of the nearest one that was repeated without a trapped carrier. Where its own hole is spread and not trapped, that state takes the change of the one without it.", "As the Fermi level rises through the gap, the defect's charge goes from +2 to 0, then −1. (+2/0) lies 0.54 eV above the valence-band top and 5.75 eV below the conduction-band bottom. It takes more than one electron at once (negative U), and there the charge +1 lies 0.14 eV higher. (0/−1) lies 5.98 eV above the valence-band top and 0.30 eV below the conduction-band bottom.", "Counting from the valence-band top, the study from r²SCAN's energies, in HSE06's gap of 6.25 eV on r²SCAN's structure, has (+1/0) at 0.93 eV; (0/−1) at 5.95 eV. That study's energy at a charge of +1 isn't plain r²SCAN's, whose self-interaction tends to spread a carrier. The trapped hole's energy is taken from its orbital, as calculated in the same structure without that carrier.", "At a charge of 0, it has 8 O at 2.21 to 2.42 Å, where Y had 8 O at 2.30 to 2.44 Å. At a charge of −1, with one unpaired electron and 62% of the atoms' spin on one Sc, it has 8 O at 2.30 to 2.48 Å, where Y had 8 O at 2.30 to 2.44 Å.", "The defect's own relaxation in HSE06 gained 0.05 eV at +2, 0.01 eV at +1, 0.00 eV at 0, 0.01 eV at −1 and 0.02 eV at −2. With self-interaction taken out, the study in r²SCAN traps a hole 0.93 eV from the valence-band top, at a charge of +1. Methods can differ by half an eV or more on such a carrier, even on one structure.", "The following capture's numbers are only for information, and aren't settled, since one of its two states isn't counted as stable. Of that relaxation, 0.40 eV is the correction for the cell's size, mostly for the ions' polarisation beyond it. The motion and its forces are only those within the cell. By the forces that set off that motion, the phonons' mean energy is 77 meV, and so the Huang–Rhys factor is 61. That makes the band 1.42 eV wide at half its height in the cold, and 1.49 eV at 300 K. The two states' parabolas cross 0.04 eV up, which is the classical barrier to capture without light. Any error in HSE06's gap passes into these energies. That isn't among the levels above, since the state at a charge of +1 misses being stable by 0.14 eV where it comes nearest. In that state, with one unpaired electron and 86% of the atoms' spin on two O, it has 7 O at 2.14 to 2.57 Å, where Y had 8 O at 2.30 to 2.44 Å (of which 1 O is now 3.11 Å away), and lies 0.3 Å off the site.", "Where Sc has a partly filled d or f shell, its levels are less sure, since its starting structures and spins come from semilocal functionals, and a hybrid too can misplace such a shell.", "In the study in r²SCAN, the last hole at a charge of +2 is bound hardly more deeply, if at all, than one that traps itself in the perfect crystal, which gains 0.66 eV with its self-interaction avoided. So it may belong or pass to the host, and that charge may not be stable. In the study in r²SCAN, the last electron at a charge of −1 is bound hardly more deeply, if at all, than one that traps itself in the perfect crystal, which gains perhaps 0.25 eV with its self-interaction avoided. So it may belong or pass to the host, and that charge may not be stable. HSE06 often makes so wide a gap too narrow, by a few tenths of an eV or, in the widest, by over 2 eV, so levels may lie further from one edge or both than is given, and one just inside the true gap may be missed.", "The search didn't go past a charge of +2, at which two O are bonded to each other. Such a state can often take a further hole, so a higher charge may be stable.", "At a charge of +2, some of the holes are in a bond between the host's own O atoms. In HSE06 the lowest such bond that we found in the perfect crystal, calculated likewise, has its own level (+2/0) 0.34 eV above the valence-band top. To move two of the defect's holes into one far away would cost 0.39 eV at +2.", "This Sc has no valence electron left to give once the defect's charge is 0, so at +2 the further holes are on the host's atoms."], "on DD-RSH-CAM": ["Our DFT code then relaxed the perfect cell and five of the defect's structures in DD-RSH-CAM, on the same lattice. The perfect cell's atoms moved by up to 0.02 Å, which gained 0.08 eV, and the defect's structures were given the same moves beforehand. The valence-band top and the gap of 8.08 eV are DD-RSH-CAM's by our DFT code for the crystal's own cell, whose atoms were relaxed likewise, but on a k-mesh and with its symmetry kept. That widened the gap by 0.01 eV. DD-RSH-CAM's share of exact exchange falls from 100% at short range to 29% at long range, which is the inverse of the crystal's electronic permittivity, and is half way between at 0.3 Å.", "At each structure's end our DFT code searched for a lower electronic state, with the net spin free. The atoms were held in that search, so it can miss a state that is lower only once they have moved. At a charge of −2 the state that counts is that search's, with opposed moments and no net spin, and lies 0.04 eV below the state with no net spin from which the search began, which is part of its gain on relaxing.", "With r²SCAN, VASP also relaxed the states that are stable or nearly so in a larger supercell, of 160 atoms whose images lie 12.0 Å apart, and corrected them likewise. That changed their energies by −0.03 eV at +2, −0.02 eV at +1, −0.01 eV at 0 and −0.02 eV at −1. DD-RSH-CAM wasn't run in that cell, and its energies at those charges are given the same changes. Any other charge takes the change of the nearest one that was repeated without a trapped carrier. Where its own hole is spread and not trapped, that state takes the change of the one without it.", "It takes more than one electron at once, but there the charge +1 lies 0.00 eV higher, so near that a negative U isn't shown. (0/−1) lies 7.28 eV above the valence-band top and 0.80 eV below the conduction-band bottom.", "Counting from the valence-band top, the study from r²SCAN's energies, in HSE06's gap of 6.3 eV, has (+1/0) at 0.93 eV; (0/−1) at 5.95 eV. That puts (+1/0) 5.33 eV and (0/−1) 0.31 eV below HSE06's conduction-band bottom. That study's energy at a charge of +1 isn't plain r²SCAN's, whose self-interaction tends to spread a carrier. The trapped hole's energy is taken from its orbital, as calculated in the same structure without that carrier.", "At a charge of 0, it has 8 O at 2.20 to 2.44 Å, where Y had 8 O at 2.30 to 2.46 Å. At a charge of −1, with one unpaired electron and 69% of the atoms' spin on one Sc, it has 8 O at 2.30 to 2.50 Å, where Y had 8 O at 2.30 to 2.46 Å. At a charge of +2, it has 8 O at 2.16 to 2.44 Å, where Y had 8 O at 2.30 to 2.46 Å, and lies 0.3 Å off the site, and 2 O atoms have moved 0.8 Å off their sites, and two O have formed a bond of 1.45 Å.", "The defect's own relaxation in DD-RSH-CAM gained 0.17 eV at +2, 0.08 eV at +1, 0.00 eV at 0, 0.04 eV at −1 and 0.44 eV at −2. With self-interaction taken out, the study in r²SCAN traps a hole 0.93 eV from the valence-band top, at a charge of +1. Methods can differ by half an eV or more on such a carrier, even on one structure.", "The following capture's numbers are only for information, and aren't settled, since one of its two states isn't counted as stable. Of that relaxation, 0.39 eV is the correction for the cell's size, mostly for the ions' polarisation beyond it. The motion and its forces are only those within the cell. By the forces that set off that motion, the phonons' mean energy is 73 meV, and so the Huang–Rhys factor is 71. That makes the band 1.44 eV wide at half its height in the cold, and 1.53 eV at 300 K. The two states' parabolas cross 0.07 eV up, which is the classical barrier to capture without light. Any error in DD-RSH-CAM's gap passes into these energies. That isn't among the levels above, since the state at a charge of +1 misses being stable by 0.00 eV where it comes nearest. In that state, with one unpaired electron and 80% of the atoms' spin on one O, it has 6 O at 2.12 to 2.27 Å, where Y had 8 O at 2.30 to 2.46 Å (of which 2 O are now 2.66 to 3.12 Å away), and lies 0.4 Å off the site.", "Where Sc has a partly filled d or f shell, its levels are less sure, since its starting structures and spins come from semilocal functionals, and a hybrid too can misplace such a shell.", "In the study in r²SCAN, the last hole at a charge of +2 is bound hardly more deeply, if at all, than one that traps itself in the perfect crystal, which gains 0.66 eV with its self-interaction avoided. So it may belong or pass to the host, and that charge may not be stable. In the study in r²SCAN, the last electron at a charge of −1 is bound hardly more deeply, if at all, than one that traps itself in the perfect crystal, which gains perhaps 0.25 eV with its self-interaction avoided. So it may belong or pass to the host, and that charge may not be stable. In our tests on oxides of Zn, Cd or main-group metals, DD-RSH-CAM's gap was usually wider than the measured one, in nine of them by 0.7 eV on average. So this gap may be too wide, and levels may lie nearer one edge or both than is given.", "At a charge of +2, some of the holes are in a bond between the host's own O atoms. In DD-RSH-CAM the lowest such bond that we found in the perfect crystal, calculated likewise, has its own level (+2/0) 1.56 eV above the valence-band top. To move two of the defect's holes into one far away would cost 0.36 eV at +2.", "This Sc has no valence electron left to give once the defect's charge is 0, so at +2 the further holes are on the host's atoms."]}, "run_times": ["HSE06 single point, with a search for lower states, in our DFT code, 2 runs (80 atoms): 205 to 574 s each on 8 vCPUs (AMD EPYC, Intel Xeon).", "HSE06 relaxation, with a search for lower states, in our DFT code, 8 runs (80 atoms): 130 to 1,573 s each on 8 vCPUs (AMD EPYC, Intel Xeon).", "HSE06 band edges of the host in our DFT code (80 atoms): 66 s on 16 vCPUs (AMD EPYC).", "HSE06 relaxation of the host's own cell in our DFT code (80 atoms): 94 s on 8 vCPUs (AMD EPYC).", "HSE06 band edges of the host in our DFT code (80 atoms): 434 s on 8 vCPUs (Intel Xeon).", "DD-RSH-CAM single point, with a search for lower states, in our DFT code, 2 runs (80 atoms): 325 to 1,891 s each on 8 vCPUs (AMD EPYC, Intel Xeon).", "DD-RSH-CAM relaxation, with a search for lower states, in our DFT code, 7 runs (80 atoms): 237 to 6,444 s each on 8 vCPUs (AMD EPYC, Intel Xeon).", "DD-RSH-CAM band edges of the host in our DFT code (80 atoms): 80 s on 16 vCPUs (AMD EPYC).", "DD-RSH-CAM relaxation of the host's own cell in our DFT code (80 atoms): 570 s on 8 vCPUs (Intel Xeon).", "DD-RSH-CAM band edges of the host in our DFT code (80 atoms): 540 s on 8 vCPUs (Intel Xeon).", "HSE06 single point of a reference in our DFT code, 2 runs (2 atoms): 32 to 34 s each on 8 vCPUs (AMD EPYC).", "r²SCAN single point, with a search for lower states, in our DFT code, 4 runs (80 atoms): 51 to 89 s each on 8 vCPUs (Intel Xeon).", "r²SCAN single point of a reference in our DFT code, 2 runs (2 atoms): 11 s each on 8 vCPUs (AMD EPYC, Intel Xeon).", "G₀W₀ of the host in our DFT code (80 atoms): 156 s on 16 vCPUs (Intel Xeon).", "G₀W₀ of a doped supercell in our DFT code (80 atoms): 42 s on 16 vCPUs (AMD EPYC)."]}